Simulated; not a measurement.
{"formula": "Cu5Sn4", "space_group": "C2", "property": "plasma frequency and Fermi velocity", "method": {"name": "r²SCAN", "program": "The DFT code and BoltzTraP2 26.3.1", "known_error": "In our tests on 28 metals, its plasma frequencies missed the measured ones by 13% in the median and were mostly too high, most of all in the magnets Fe and FeSn, at 1.7 and 2.6 times the measured."}, "notes": ["BoltzTraP2 interpolated the bands from 14306 irreducible k-points. The sums over the Fermi surface are at 300 K, without spin–orbit coupling. The plasma frequency is Drude's, unscreened. All electrons are taken to have one mean free path λ, which isn't calculated. Correlations that make electrons heavier are left out.", "The remaining notes are on the crystal's structure and ground state.", "r²SCAN puts grey tin, the reference for Sn, about 0.1 eV per atom too far below white tin, the metal (against the real difference in Mehl et al., arXiv:2010.07168). So a metal's formation energy can be about 0.1 eV too high for each Sn atom, as our fit to measured intermetallics also finds, with a wide scatter. That changes its energy above the hull only where elemental Sn is a competing phase."], "structure": {"cell": {"a": 12.688, "b": 7.319, "c": 10.162, "beta": 90.55}, "sites": [["Cu", "2a", 0, 0, 0], ["Cu", "4c", 0.0071, 0.3189, 0.8745], ["Cu", "4c", 0.0077, 0.3351, 0.6235], ["Cu", "4c", 0.1606, 0.861, 0.8746], ["Cu", "4c", 0.166, 0.8403, 0.1258], ["Cu", "4c", 0.1678, 0.8549, 0.6236], ["Cu", "4c", 0.1701, 0.1771, 0.7486], ["Cu", "4c", 0.1737, 0.8336, 0.3767], ["Sn", "2a", 0, 0.6439, 0], ["Sn", "2b", 0, 0.6706, 0.5], ["Sn", "4c", 0.0092, 0.9921, 0.2686], ["Sn", "4c", 0.1512, 0.4986, 0.2491], ["Sn", "4c", 0.1643, 0.5339, 0.7513], ["Sn", "4c", 0.1684, 0.1766, 0.4802], ["Sn", "4c", 0.1787, 0.1854, 0.0184]], "relaxed_in": "r²SCAN", "starting_structure": "a calculated one from the Materials Project"}, "values": {"plasma_frequency_eV": 5.41, "rms_fermi_velocity_1e5_m_per_s": 7.88, "resistivity_times_mean_free_path_1e-16_ohm_m2": 14.2, "lowest_plasma_frequency_eV": 5.09, "highest_plasma_frequency_eV": 5.7, "resistivity_times_mean_free_path_along_best_axis_1e-16_ohm_m2": 13.2, "resistivity_times_mean_free_path_along_worst_axis_1e-16_ohm_m2": 15.1}, "ground_state": {"method": "r²SCAN", "program": "dft", "energy_above_hull_meV_per_atom": 27, "magnetic_order": "none"}, "notes_on_the_results": {"notes": ["The plasma frequency is 5.70 eV at 13° from the normal to the bc plane, 5.42 along b and 5.09 at 13° from c, with a root mean square of 5.41. On their own k-mesh, these sums have 0.31 states per eV and atom at the Fermi level.", "The resistivity times λ is 13.2 × 10⁻¹⁶ Ω m² at 17° from [101], 14.4 along b and 15.1 at 21° from c, with a harmonic mean of 14.2."]}, "run_times": {"this_property": ["r²SCAN single point with band energies, 66 runs (27 atoms, 96 k-points): from 45 s (bands at 53 k-points) to 5.2 min (bands at 447 k-points) on 16 vCPUs (AMD EPYC), summing to 4.1 h.", "BoltzTraP2, band interpolation and Boltzmann transport, 5 runs (27 atoms): from 6 s (10 bands, 53 irreducible k-points) to 36 s (10 bands, 2,444 irreducible k-points) on 4 vCPUs (AMD EPYC), summing to 67 s.", "BoltzTraP2, band interpolation and Boltzmann transport, 2 runs (27 atoms, 10 bands): 2.4 min (6,822 irreducible k-points) and 8.9 min (14,306 irreducible k-points) on 32 vCPUs (AMD EPYC).", "Together these used 72 vCPU-hours."]}}